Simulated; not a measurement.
{"formula": "La3Mg3TlIn2", "space_group": "P-62m", "property": "optical response and colour of a metal", "method": {"name": "r²SCAN", "program": "dft", "known_error": "In our tests on 21 metals, its reflectance near 633 nm missed the measured one by 4 percentage points in the median, but by 19 to 28 in copper, TiN and AuAl₂, and in an earlier test by 38 in VN."}, "notes": ["The spectrum is that of independent particles, without local fields or spin–orbit coupling. The free electrons' damping isn't calculated, but taken as 0.1 eV. The transitions between bands are smeared by 0.1 eV, and their lifetimes, which would smooth peaks and dips, are left out.", "A reflectance is a flat surface's at normal incidence, and the colour is that of its mirror reflection in daylight. They and ε are means over polarisations. The film is free-standing and has that mean ε, and the sunlight is AM1.5G. The sphere is far smaller than the wavelength, and a value for a range is a mean over photon energy.", "r²SCAN misplaces the f levels of La, so the transitions from or to them are unreliable."], "caution": "Some of these results are doubtful; see the notes after them.", "structure": {"cell": {"a": 7.849, "c": 4.842}, "sites": [["La", "3f", 0.4253, 0, 0], ["Mg", "3g", 0.7581, 0, 0.5], ["Tl", "1a", 0, 0, 0], ["In", "2d", "1/3", "2/3", 0.5]], "relaxed_in": "r²SCAN", "starting_structure": "a calculated one from the Open Quantum Materials Database"}, "values": {"unscreened_plasma_energy_of_free_electrons_eV": null, "polarisation_of_plasmon_and_onset": "none, as they are those of the mean ε", "lowest_plasmon_eV": null, "interband_onset_eV": null, "reflectance_percent": {"450 nm": 59, "550 nm": 64, "633 nm": 64, "650 nm": 63}, "permittivity_at_633_nm": {"ε1": -6.2, "ε2": 30}, "interband_ε2": {"0.5 eV": 24, "0.75 eV": 41, "1 eV": 36, "1.25 eV": 37, "1.5 eV": 34, "2 eV": 29, "3 eV": 9.5, "5 eV": 5.8}, "plasmonic_quality_−ε1/ε2_at_633_nm": 0.2, "colour_CIELAB": {"L*": 84, "a*": -1, "b*": 4, "C*": 5}, "sunlight_absorbed_by_an_opaque_piece_percent": 40, "daylight_through_a_10_nm_film_percent": 20, "width_of_hyperbolic_range_eV": 0.0, "absorption_of_a_small_sphere_in_water_um2_per_um3": {"400 to 700 nm": 17, "700 to 1350 nm": 3.4}, "mean_interband_ε2_from_800_to_2500_nm": 36}, "ground_state": {"method": "r²SCAN", "program": "dft", "energy_above_hull_meV_per_atom": 1, "magnetic_order": "none"}, "notes_on_the_results": {"notes": ["In this method it is a semimetal, whose few free carriers depend on how the Fermi level is smeared. Their plasma energy comes out about 1.0 eV (0.7 across c and 1.4 along c), which is too rough to count as a value, and the plasmon gets none either.", "Up to 8 eV, the mean ε₂ of the transitions between bands has local peaks of 42 at 0.8 eV and 8.5 at 4.6 eV. It is already over 1 at 0.3 eV, the lowest energy that is looked at, so no onset is given.", "At 633 nm, depending on the polarisation, it reflects 65% across c and 61% along c, a contrast of 4 points.", "Between 0.5 and 5 eV, a small sphere of it in water absorbs with its most prominent peak at 4.08 eV, where its cross-section for each volume is 66 μm² per μm³ and ε is −2.0 + 6.0i for the polarisation that absorbs most. By 5 eV that cross-section has risen further, to 91. The sphere's plasmon needs ε₁ near −3.5 and a small ε₂.", "From 4.20 eV to 4.52 eV, ε₁ is negative for one polarisation and positive for another, and that is the widest of several such stretches. But to count as hyperbolic it has to be larger in size than ε₂ in both, and no such range is 0.05 eV wide. Within that stretch it comes nearest at 4.41 eV, where ε is −1.4 + 7.8i across c and 1.6 + 9.5i along c."]}, "run_times": {"this_property": ["r²SCAN single point with independent-particle optics (9 atoms, 324 k-points, 159 bands, k·p interpolation between the k-points): 2.6 min on 4 vCPUs (Intel Xeon)."]}}